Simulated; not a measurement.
{"formula": "HfZrO4", "space_group": "Cmmm", "property": "point defect", "of": {"defect": "As on Zr's site"}, "method": {"name": "r²SCAN supercell at one k-point, searched from several starting structures in PBEsol, corrected for its size, and set against HSE06's band edges, with the energies of the states that are stable or nearly so from a larger supercell of 144 atoms", "program": "VASP 6.6.1, with our DFT code for the band edges and the permittivity, and pydefect 0.10.1 for the correction", "known_error": "Twenty donors' levels were 0.15 eV from measured ones on average, but the seven deeper than 0.1 eV were 0.4 off and the worst 1.4; formation energies were 0.5 eV off for Schottky and Frenkel pairs, nearly all in halides, and a like calculation of neutral oxygen vacancies was 0.8 eV off; those tests had no larger supercell."}, "notes": ["Charges from +1 to −1 were calculated, in a supercell of 72 atoms whose images lie 9.7 Å apart. There, at one mean-value k-point, away from Γ, VASP relaxed twelve defect structures with PBEsol, and then, with r²SCAN, the best at each charge that the defect held. A relaxation stops, often at its first step in the second functional, once it is predicted to gain under 4 meV more in the first or 8 meV in the second, and that gain is counted. One that runs out of steps may have up to 50 meV left. The size correction (after Kumagai and Oba) uses a static permittivity of 27 to 32 by axis.", "The remaining notes are on the crystal's structure and ground state.", "The gap in r²SCAN is typically 20 to 30% too narrow, by our tests."], "caution": "Some of these results are doubtful; see the notes after them.", "values": {"host_band_gap_eV": 5.3, "stable_charges": [1, -1], "transition_levels": [{"charges": "+1/-1", "above_valence_band_eV": 2.69, "below_conduction_band_eV": 2.61}], "formation_energy_with_fermi_level_at_valence_band_top_eV": {"+1": -1.4, "0": 1.8, "-1": 3.98}, "formation_energy_with_fermi_level_in_mid_gap_eV": 1.25, "growth_for_these_energies": {"favours_the_defect": "most", "chemical_potentials_from_elements_at_0_K_eV": {"As": -0.72, "Zr": -7.96}, "in_equilibrium_with": ["the phases into which the crystal would decompose, in its place", "solid HfO₂ from the Materials Project", "solid ZrO₂ from the Materials Project", "solid As₂O₃ from the Materials Project", "solid Hf₂O(AsO₄)₂ (structure by analogy)"]}}, "structure": {"cell": {"a": 6.856, "b": 6.871, "c": 3.238}, "sites": [["Hf", "2a", 0, 0, 0], ["Zr", "2c", 0.5, 0, 0.5], ["O", "4g", 0.3043, 0, 0], ["O", "4j", 0, 0.1935, 0.5]], "relaxed_in": "r²SCAN", "starting_structure": "a calculated one from the Materials Project"}, "ground_state": {"method": "r²SCAN", "program": "our DFT code", "energy_above_hull_meV_per_atom": 52, "magnetic_order": "none"}, "notes_on_the_results": {"notes": ["Aligned by the mean electrostatic potential, HSE06's valence-band top lies 0.70 eV below r²SCAN's, and its conduction-band bottom 0.43 eV above r²SCAN's, whose gap is 4.17 eV with the supercell's settings. These values leave out spin–orbit coupling, which hardly changes the ground state's gap. Unless it is said below, a deep level stays put while those edges move, so its depth changes by that edge's shift.", "With r²SCAN, VASP also relaxed the states that are stable or nearly so in a larger supercell, of 144 atoms whose images lie 13.7 Å apart, and corrected them likewise. That changed their energies by 0.00 eV at +1, +0.01 eV at 0 and −0.03 eV at −1. The results include those changes, while the structures and any other state's energy are the first cell's. Counting from the valence-band top, the first cell alone gave (+1/−1) at 2.70 eV.", "The level (+1/−1) takes more than one electron at once (negative U), and there the charge 0 lies 0.51 eV higher.", "At a charge of +1, it has 6 O at 1.88 to 1.93 Å, where Zr had 6 O at 2.10 Å. At a charge of −1, it has 6 O at 1.99 to 2.30 Å, where Zr had 6 O at 2.10 Å.", "These energies put the crystal 52 meV per atom above its competing phases of other formulas, so it is taken as level with them, which narrows the chemical potentials' range or fixes them.", "O₂ is taken as no richer than at 1000 K and 1 bar, and all else is at 0 K. With the Fermi level less than 1.40 eV above the valence-band top, or less than 1.31 eV below the conduction-band bottom, its energy is below zero, so it would form until it had pushed the Fermi level back. No growth is in equilibrium with so unstable a crystal. Its own atoms' chemical potentials are on average 0.05 eV higher than those that are used, and one element's may be many times that, which would shift the formation energies, but not the levels.", "Only the nearest neighbours are listed, so longer bonds may be left out. HSE06 often makes so wide a gap too narrow, by a few tenths of an eV or, in the widest, by over 2 eV, so levels may lie further from one edge or both than is given, and one just inside the true gap may be missed. The edges' error also passes into the formation energies of charged states, and of those with a shallow or localised carrier.", "The functionals r²SCAN, HSE06 and DD-RSH-CAM agree that this defect can turn positive (a donor level) or negative (an acceptor level), and that it is stable at a charge of +1 and −1. A level counts here however deep it is, and needn't dope the crystal. The one level that can be compared is (+1/−1): r²SCAN, HSE06 and DD-RSH-CAM put it 51%, 51% and 53% of the way up their gaps, and differ by 2% of the gap. These results aren't independent: each hybrid starts from r²SCAN's structures and spins and tries no other charge, and r²SCAN takes HSE06's band edges.", "Across a series of dopants on Zr's site in this crystal, r²SCAN, HSE06 and DD-RSH-CAM agree on the trend of the levels that all three give as values. Among 10 dopants, 11 pairs of those levels have the same charges and lie at least 5% of the gap apart in some functional, and all three put 11 of these pairs in the same order. That leaves out any level that one of them doesn't settle, on which they may agree less. On whether a dopant can turn positive, negative, both or neither anywhere in the gap, they agree for 6 of the 8 whose stable charges all three give.", "The remaining notes are on the crystal's structure and ground state.", "Another structure of this formula, one from the Materials Project in space group I4_1md, lies 15 meV per atom below the crystal."]}, "run_times": {"this_property": ["Our DFT code, r²SCAN single point (6 atoms, 128 k-points): 6 s on 4 vCPUs (AMD EPYC).", "Our DFT code, HSE06 single point (6 atoms, 64 k-points): 6 s on 16 vCPUs (AMD EPYC).", "Our DFT code, r²SCAN single point with band energies (6 atoms, 216 k-points, bands at 4 k-points): 4 s on 4 vCPUs (AMD EPYC).", "Our DFT code, r²SCAN DFPT Γ-point phonons, permittivity and Born charges with their ground state (6 atoms, 128 k-points, further k-points of its own for the field's response): 28 s on 4 vCPUs (AMD EPYC).", "pydefect, finite-size charge corrections, 13 runs: 2 to 3 s each on 4 vCPUs, summing to 31 s.", "Its runs, timed or not, include those on the perfect crystal, and any on an element, but not those behind its hull of competing phases."]}}